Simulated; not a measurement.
{"formula": "Rb5IBr4", "space_group": "Immm", "property": "relaxed structure and formation energy", "method": {"name": "r²SCAN+rVV10", "program": "dft"}, "notes": ["A learned potential took the relaxation's first steps, and DFT finished it. No distortion of lower symmetry was looked for, except any that an order of spins or orbitals brings, so the crystal may be unstable against one.", "The values with spin–orbit coupling rest on a further run, with no atom moved. All the others leave it out.", "The hull is built from a list of measured and predicted phases of these elements, in the same method. Most of those were relaxed by a learned potential and then loosely by DFT, which in a few left the potential's cell as it was.", "A label such as Rb1 counts that element's sites, in the structure's order.", "The formation energy is relative to bcc Rb, solid I₂ and solid Br₂.", "Our list of phases has no other structure of this formula, so none was compared.", "The gap of a halide in r²SCAN+rVV10 is typically 25 to 35% too narrow, by our tests.", "With spin–orbit coupling a gap in r²SCAN+rVV10 is usually too narrow, so it needn't be nearer the real one than the gap without."], "structure": {"cell": {"a": 4.901, "b": 6.959, "c": 24.534}, "sites": [["Rb", "2a", 0, 0, 0], ["Rb", "4i", 0, 0, 0.1981], ["Rb", "4i", 0, 0, 0.3923], ["I", "2d", 0.5, 0, 0.5], ["Br", "4j", 0.5, 0, 0.1005], ["Br", "4j", 0.5, 0, 0.2959]], "relaxed_in": "r²SCAN+rVV10", "before_relaxation": {"source": "a calculated one from the Alexandria database", "space_group": "Immm", "cell": {"a": 4.962, "b": 7.112, "c": 25.25}, "sites": [["Rb", "2a", 0, 0, 0], ["Rb", "4i", 0, 0, 0.199], ["Rb", "4i", 0, 0, 0.3901], ["I", "2d", 0.5, 0, 0.5], ["Br", "4j", 0.5, 0, 0.0999], ["Br", "4j", 0.5, 0, 0.2967]]}}, "values": {"formation_energy_eV_per_atom": -1.921, "energy_above_hull_meV_per_atom": 9, "cohesive_energy_eV_per_atom": 3.07, "band_gap_eV": 4.44, "gap_is_direct": true, "least_direct_gap_eV": 4.44, "density_g_per_cm3": 3.47, "volume_Å3_per_atom": 41.84, "magnetic_order": "none", "formation_energy_with_spin_orbit_eV_per_atom": -1.916, "band_gap_with_spin_orbit_eV": 4.2, "least_direct_gap_with_spin_orbit_eV": 4.2, "dimensions_of_bonding": 3, "is_polar": false, "nearest_neighbours_Å": {"Rb–Br": 3.41, "Rb–I": 3.48}, "neighbours": {"Rb1": "4 Br at 3.48 Å and 2 I at 3.48 Å [RbBr₄I₂ octahedron]", "Rb2": "6 Br (4 at 3.43 and 2 at 3.48 Å) [RbBr₆ octahedron]", "Rb3": "4 Br (2 at 3.41 and 2 at 3.48 Å) and 2 I at 3.60 Å [RbBr₄I₂ octahedron, angles 86 to 92°]", "I": "6 Rb (2 at 3.48 and 4 at 3.60 Å)", "Br1": "6 Rb (2 at 3.43 and 4 at 3.48 Å)", "Br2": "6 Rb (2 at 3.41, 2 at 3.43 and 2 at 3.48 Å)"}, "lowest_mixture_of_other_formulas": [{"formula": "RbBr", "space_group": "Pm-3m", "share_of_atoms": 0.8, "formation_energy_eV_per_atom": -1.985, "structure_is_from": "the Materials Project"}, {"formula": "RbI", "space_group": "Fm-3m", "share_of_atoms": 0.2, "formation_energy_eV_per_atom": -1.71, "structure_is_from": "the Materials Project"}], "energy_above_that_mixture_meV_per_atom": 9}, "notes_on_the_results": {"notes": ["The RbBr in the mixture lies 3 meV per atom below its usual form, which is in space group Fm-3m (COD 9009737).", "The relaxed crystal is itself among the listed phases, one from Alexandria.", "No moments survive from a start with parallel spins.", "The band gap is direct, at Γ."], "on_the_method": {"known_error": "On compounds with a large volume per atom in our tests, it missed measured formation enthalpies by 0.06 eV per atom and volumes by 1.7% on average. Its competing phases and elements may have used any of our builds. Put on one zero, their energies agreed within 0.13 meV per atom in nine of ten, but about one magnetic run in fifty ended in another state."}}, "run_times": {"relaxation_and_ground_state": ["The learned potential PET-MAD, first guess at the structure, which DFT may not use (10 atoms): 9 s on 4 vCPUs (Intel Xeon).", "r²SCAN+rVV10 single point, 2 runs (10 atoms): 7 s (15 k-points) and 30 s (25 k-points, spin-polarised) on 4 vCPUs (Intel Xeon).", "r²SCAN+rVV10 relaxation (10 atoms, 25 k-points, 5 steps): 38 s on 4 vCPUs (Intel Xeon).", "r²SCAN+rVV10 relaxation (10 atoms, 96 k-points, 2 steps): 6 s on 16 vCPUs (AMD EPYC).", "r²SCAN+rVV10 single point with band energies (10 atoms, 25 k-points, bands at 36 k-points): 5 s on 16 vCPUs (Intel Xeon).", "r²SCAN+rVV10 single point with band energies (10 atoms, 25 k-points, bands at 4 k-points): 8 s on 4 vCPUs (AMD EPYC).", "r²SCAN+rVV10+SOC single point with band energies, 2 runs (10 atoms, 15 k-points): 8 s (with a search for the band edges over many further k-points) and 9 s (bands at 8 k-points) on 16 vCPUs.", "Together these used 14 vCPU-minutes."]}}